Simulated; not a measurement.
{"formula": "CuZn3", "space_group": "Pmmn", "property": "optical response and colour of a metal", "method": {"name": "r²SCAN", "program": "dft", "known_error": "In our tests on 21 metals, its reflectance near 633 nm missed the measured one by 4 percentage points in the median, but by 19 to 28 in copper, TiN and AuAl₂, and in an earlier test by 38 in VN."}, "notes": ["The spectrum is that of independent particles, without local fields or spin–orbit coupling. The free electrons' damping isn't calculated, but taken as 0.1 eV. The transitions between bands are smeared by 0.1 eV, and their lifetimes, which would smooth peaks and dips, are left out.", "A reflectance is a flat surface's at normal incidence, and the colour is that of its mirror reflection in daylight. They and ε are means over polarisations. The film is free-standing and has that mean ε, and the sunlight is AM1.5G. The sphere is far smaller than the wavelength, and a value for a range is a mean over photon energy. The dip is the lowest clear local minimum from 390 to 750 nm, and its place is only rough.", "r²SCAN puts the filled d bands of Cu too high, so any transitions from them begin too low, in a true metal by some tenths of an eV.", "The lowest plasmon is taken as the first energy at which ε₁ rises through zero with an ε₂ under 2, or under 5 if that zero is sharp. The strongest peak of energy loss can lie far higher. Over 8 eV ε₁ often grazes zero, so the plasmon can be many eV wide, and another zero could have counted. Its energy hasn't been tested against measurement."], "values": {"unscreened_plasma_energy_of_free_electrons_eV": 9.13, "least_unscreened_plasma_energy_over_polarisations_eV": 8.91, "polarisation_of_plasmon_and_onset": "none, as they are those of the mean ε", "lowest_plasmon_eV": 12.45, "interband_onset_eV": null, "reflectance_percent": {"450 nm": 67, "550 nm": 58, "633 nm": 42, "650 nm": 36}, "permittivity_at_633_nm": {"ε1": 6.9, "ε2": 14}, "dip_in_reflectance": {"wavelength_nm": 660, "reflectance_percent": 33}, "interband_ε2": {"0.5 eV": 13, "0.75 eV": 4.5, "1 eV": 2.5, "1.25 eV": 1.9, "1.5 eV": 3.1, "2 eV": 16, "3 eV": 22, "5 eV": 4.1}, "colour_CIELAB": {"L*": 80, "a*": -6, "b*": -9, "C*": 11}, "sunlight_absorbed_by_an_opaque_piece_percent": 25, "daylight_through_a_10_nm_film_percent": 17, "width_of_hyperbolic_range_eV": 0.0, "absorption_of_a_small_sphere_in_water_um2_per_um3": {"400 to 700 nm": 11, "700 to 1350 nm": 3.9}, "mean_interband_ε2_from_800_to_2500_nm": 3.9}, "structure": {"origin_choice": 2, "cell": {"a": 4.232, "b": 5.346, "c": 4.643}, "sites": [["Cu", "2a", 0.25, 0.25, 0.169], ["Zn", "2b", 0.25, 0.75, 0.1564], ["Zn", "4e", 0.25, 0.0012, 0.6684]], "relaxed_in": "r²SCAN", "starting_structure": "a calculated one from the Open Quantum Materials Database"}, "ground_state": {"method": "r²SCAN", "program": "dft", "energy_above_hull_meV_per_atom": 3, "magnetic_order": "none"}, "notes_on_the_results": {"notes": ["The free electrons' plasma energy is 9.13 eV (9.2 along a, 9.3 along b and 8.9 along c). The mean ε₁ first rises through zero at 1.84 eV, but with an ε₂ of 8.5 that is too damped to count as a plasmon. The lowest zero that is sharp, or has little loss, is the plasmon at 12.45 eV. By axis, the lowest plasmons are: none under 8 eV (a zero at 1.83 eV is too damped) along a, 1.85 eV along b and 1.84 eV along c.", "Up to 8 eV, the mean ε₂ of the transitions between bands has a local peak of 29 at 2.4 eV. It is already over 1 at 0.3 eV, the lowest energy that is looked at, so no onset is given. A clear window, in which it stays under 1 just above the plasmon, is looked for only where the plasmon lies under 5 eV.", "At 633 nm, by axis, ε is 3.6 + 21i along a, 8.7 + 9.3i along b and 8.5 + 11i along c. Depending on the polarisation, it reflects 52% along a, 35% along b and 38% along c, a contrast of 17 points.", "Between 0.5 and 5 eV, a small sphere of it in water absorbs with its most prominent peak at 1.80 eV, where its cross-section for each volume is 42 μm² per μm³ and ε is −4.2 + 2.8i for the polarisation that absorbs most. By 5 eV that cross-section has risen further, to 104. The sphere's plasmon needs ε₁ near −3.5 and a small ε₂.", "From 2.18 eV to 2.37 eV, ε₁ is negative for one polarisation and positive for another. But to count as hyperbolic it has to be larger in size than ε₂ in both, and no such range is 0.05 eV wide. Within that stretch it comes nearest at 2.30 eV, where ε is −2.8 + 30i along a, 1.6 + 30i along b and 3.0 + 30i along c."]}, "run_times": {"this_property": ["r²SCAN single point with independent-particle optics (8 atoms, 560 k-points, 280-point k-mesh for the optics, 90 bands, k·p interpolation between the k-points): 1.7 min on 4 vCPUs (Intel Xeon)."]}}